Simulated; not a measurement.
{"material": "amorphous In₁₅S₈₅", "family": "infrared chalcogenide glasses", "design": {"base": "S", "second": "In", "second_percent": 15, "third": null, "third_percent": 0, "fourth": null, "fourth_percent": 0}, "nominal_atomic_percent": {"In": 15.0, "S": 85.0}, "method": "One cell of this glass, which learned potentials quenched from the melt and DFT then relaxed. One cell's values scatter about the glass's. The melts were cooled under a load, which was chosen to bring six trial glasses near their measured densities. So fast a quench leaves more disorder than a real glass has, and the composition may really crystallise or unmix. VASP then calculated the cells in r²SCAN+rVV10 at one k-point, without spin. A cell counts as relaxed if no force is over 0.15 eV/Å. A learned potential proposes how the ions follow a strain or a field, and directions in which it slides are pinned. That can leave one cell's modulus a fifth too high. The moduli are Voigt's averages, an upper bound. Neighbours are counted within 0.4 Å of the sum of their covalent radii but not across four-membered rings, and their means are over the atoms. The mean bond length averages each kind of bond's median. The formation energy is from the elements' crystals and molecules, whose runs had their own cutoff and k-meshes, with no correction. The electrons' responses are plain r²SCAN's. The spectrum is of independent electrons on a finer mesh, with the empty bands raised by HSE06's shift. Tauc's line is fitted where α is 100,000 to 400,000 per cm. The index is at 1550 nm, from that spectrum alone. The index leaves out the defects' absorption, below the Tauc gap or under 0.25 eV in r²SCAN. A nearly gapless cell's index can be a fifth from the others'.", "check_against_measurements": {"summary": "Against measurements on chalcogenide films and glasses, this method's mean error, and its root-mean-square error in a change, were: density 3% low and 4% (32 cases, and 1 with no value); Young's modulus 14% low and 20% (32 cases); index 7% high and 11% (18 cases); dielectric constant κ 4% high and 24% (8 cases, and 2 with no value); Tauc gap 22% low and 29% (27 cases). Over amorphous materials of all sorts, they were 1% high and 2% for 50 bond lengths, and 1% high and 13% for 53 coordination numbers. Between like materials the Tauc gap did no better than predicting no change. There were too few cases to judge dielectric constant κ. No formation energy or thermal conductivity was compared.", "properties": {"density": {"bar": "met", "least_change_taken_as_resolved": "10%"}, "Young's modulus": {"bar": "missed, with an error in a change of 20%, against a bar of 13% and 44% for predicting no change", "least_change_taken_as_resolved": "22%"}, "refractive index": {"bar": "missed, with an error in a change of 11%, against a bar of 3.5% and 22% for predicting no change", "least_change_taken_as_resolved": "13%"}, "mean bond length": {"bar": "missed, with an error in a change of 2.7% among films, against a bar of 2% and 22% for predicting no change", "least_change_taken_as_resolved": "4%"}, "mean coordination number": {"bar": "missed, with an error in a change of 13% (15% among films), against a bar of 10% and 69% for predicting no change", "least_change_taken_as_resolved": "17%"}}, "failed": {"Tauc gap, between like materials": "an error in a change of 29%, against a bar of 9% and 24% for predicting no change"}}, "atoms_in_the_cell": {"In": 16, "S": 87}, "density_g_per_cm3": 2.856, "mean_coordination": 2.621, "mean_bond_length_angstrom": 2.329, "formation_energy_ev_per_atom": -0.16, "failures": ["It gave no elastic constants. The learned potential, which proposes the ions' moves, kept sliding into other minima."], "structure_from_the_learned_potential": {"cubic_cell_side_angstrom": 13.895, "positions_angstrom": {"In": [[9.968, 6.584, 12.478], [12.518, 7.769, 1.095], [5.854, 11.212, 3.336], [5.722, 7.036, 3.349], [11.63, 3.942, 5.918], [10.088, 6.966, 4.378], [5.586, 9.754, 10.566], [9.294, 4.877, 9.161], [8.569, 12.062, 9.029], [9.169, 9.221, 1.461], [5.535, 8.974, 0.184], [7.239, 5.64, 6.303], [7.784, 9.24, 5.834], [11.884, 4.016, 2.054], [8.802, 10.505, 12.028], [8.841, 8.351, 9.171]], "S": [[1.625, 1.108, 8.144], [3.799, 5.447, 3.5], [5.4, 3.965, 6.334], [5.823, 12.969, 0.123], [9.14, 0.445, 3.057], [0.551, 5.672, 10.757], [12.416, 13.338, 7.417], [4.391, 2.805, 1.775], [8.175, 10.501, 3.791], [2.815, 7.931, 9.157], [7.184, 10.126, 8.015], [6.285, 1.866, 9.304], [2.787, 0.316, 3.778], [13.589, 1.113, 13.213], [1.595, 6.194, 12.445], [13.566, 11.224, 10.265], [4.208, 9.276, 8.53], [0.592, 9.889, 7.256], [12.174, 3.389, 11.151], [3.622, 12.908, 9.661], [1.55, 9.666, 1.006], [13.481, 9.603, 9.038], [13.817, 9.469, 13.706], [10.721, 6.706, 10.018], [11.745, 2.169, 9.532], [1.581, 1.532, 4.947], [13.447, 4.256, 7.532], [2.286, 13.052, 8.118], [11.081, 8.748, 2.945], [8.443, 6.793, 0.989], [3.107, 6.207, 8.059], [4.578, 11.913, 5.379], [10.591, 0.169, 6.824], [6.414, 6.618, 0.822], [1.835, 6.37, 6.419], [2.814, 12.256, 4.404], [7.004, 1.089, 6.203], [9.383, 3.94, 6.891], [3.578, 2.865, 10.966], [5.786, 7.756, 5.719], [2.046, 7.71, 1.435], [3.942, 9.392, 12.369], [11.267, 0.333, 10.336], [2.388, 12.775, 11.322], [13.17, 13.393, 2.134], [0.189, 2.858, 2.007], [12.101, 5.564, 4.083], [13.861, 6.249, 7.213], [5.625, 13.374, 2.149], [4.729, 3.217, 9.295], [7.275, 6.283, 8.698], [11.946, 5.619, 0.022], [5.86, 0.488, 7.797], [0.458, 13.467, 0.419], [0.557, 7.045, 2.613], [6.837, 11.914, 10.943], [9.669, 3.134, 1.232], [0.32, 3.635, 10.838], [9.907, 8.147, 6.518], [10.65, 8.869, 13.208], [2.614, 2.081, 6.638], [9.469, 2.057, 4.113], [6.478, 2.144, 13.229], [6.363, 2.845, 1.333], [4.264, 4.203, 12.394], [11.56, 2.061, 4.24], [10.221, 11.994, 1.169], [1.48, 10.962, 11.308], [7.519, 8.337, 11.402], [4.61, 9.25, 2.504], [9.828, 1.182, 1.059], [10.337, 12.362, 13.088], [3.587, 6.064, 11.891], [12.119, 11.67, 2.046], [9.269, 12.546, 6.679], [5.877, 2.425, 5.098], [3.605, 4.71, 1.619], [10.235, 10.395, 9.911], [0.697, 2.788, 0.054], [8.032, 5.688, 3.922], [13.108, 10.538, 5.874], [7.429, 10.547, 0.386], [9.253, 0.216, 10.445], [5.021, 0.716, 13.131], [8.936, 3.383, 11.085], [13.371, 12.567, 5.751], [8.205, 4.812, 12.324]]}}, "structure_relaxed_by_dft": {"cubic_cell_side_angstrom": 13.908, "positions_angstrom": {"In": [[9.829, 6.908, 12.689], [12.517, 7.91, 1.124], [6.063, 11.222, 3.023], [6.032, 7.001, 3.413], [11.442, 3.769, 5.872], [10.257, 7.055, 4.548], [5.593, 9.83, 10.619], [9.228, 4.835, 9.444], [8.599, 12.082, 9.04], [9.391, 9.598, 1.661], [5.784, 8.864, 0.146], [7.323, 5.665, 6.453], [7.864, 9.353, 5.908], [11.987, 4.224, 2.192], [8.847, 10.715, 12.139], [8.879, 8.366, 9.26]], "S": [[1.653, 1.065, 8.126], [3.928, 5.569, 3.479], [5.333, 4.138, 6.243], [4.84, 12.542, 13.624], [8.53, 0.86, 2.149], [0.645, 5.602, 10.768], [12.505, 13.382, 7.321], [3.66, 2.906, 1.677], [8.366, 10.732, 3.909], [2.845, 7.823, 9.197], [7.153, 10.19, 8.124], [6.37, 1.781, 9.238], [2.916, 0.541, 3.822], [13.551, 1.082, 13.341], [1.623, 6.071, 12.51], [13.534, 10.971, 10.178], [4.239, 9.153, 8.576], [0.615, 9.828, 7.112], [12.259, 3.322, 11.142], [3.6, 12.77, 9.536], [1.796, 9.672, 1.691], [13.496, 9.423, 8.856], [0.615, 9.282, 0.198], [10.687, 6.643, 10.33], [11.622, 2.236, 9.523], [1.661, 1.643, 4.993], [13.343, 3.88, 7.497], [2.308, 13.033, 7.965], [11.316, 8.84, 3.137], [8.679, 7.013, 1.122], [3.124, 6.089, 8.092], [4.918, 12.178, 5.121], [10.686, 0.265, 6.778], [6.689, 6.559, 0.859], [1.766, 6.142, 6.54], [3.03, 12.452, 4.446], [7.009, 1.267, 6.068], [9.291, 3.921, 7.113], [3.669, 2.963, 10.816], [5.93, 7.792, 5.781], [1.852, 8.001, 2.988], [4.024, 9.376, 12.487], [11.331, 0.322, 10.281], [2.304, 12.637, 11.14], [13.765, 13.047, 2.039], [0.267, 3.032, 2.029], [12.261, 5.601, 4.331], [13.81, 5.874, 7.359], [4.42, 12.71, 1.665], [4.897, 3.251, 9.201], [7.282, 6.359, 8.89], [11.949, 5.719, 0.133], [5.965, 0.503, 7.674], [0.795, 13.506, 0.266], [0.759, 6.622, 2.196], [6.861, 11.994, 11.025], [9.858, 3.395, 0.337], [0.396, 3.569, 10.766], [9.98, 8.266, 6.694], [10.914, 9.127, 13.393], [2.671, 2.143, 6.725], [8.89, 2.382, 3.354], [6.0, 1.695, 13.5], [5.574, 2.274, 1.58], [4.368, 4.177, 12.335], [10.97, 2.293, 3.706], [10.589, 12.161, 1.292], [1.446, 10.799, 11.198], [7.646, 8.418, 11.696], [4.867, 9.095, 2.531], [9.551, 1.475, 0.255], [10.302, 12.567, 13.227], [3.627, 6.06, 12.001], [12.527, 11.475, 1.655], [9.285, 12.724, 6.689], [5.768, 2.548, 5.048], [3.685, 4.989, 1.561], [10.245, 10.398, 9.997], [0.533, 2.845, 0.016], [8.245, 5.683, 4.054], [13.178, 10.568, 5.747], [7.442, 10.731, 0.552], [9.357, 0.135, 10.573], [4.459, 0.536, 12.887], [8.35, 3.302, 11.263], [13.445, 12.609, 5.669], [8.342, 4.433, 12.912]]}}, "run_times": ["melt and quench on a learned NEP in LAMMPS, and an anneal on PET-MAD-S 1.6, 6 runs (97 to 104 atoms): 1,243 to 1,762 s each on 4 vCPUs (AMD EPYC).", "r²SCAN+rVV10 relaxation in VASP, 6 runs (97 to 104 atoms): 1,278 to 2,897 s each on 16 vCPUs (AMD EPYC, Intel Xeon).", "r²SCAN response to a field in VASP, with no result, 3 runs: 73 to 106 s each on 16 vCPUs (Intel Xeon).", "r²SCAN+rVV10 elastic constants in VASP, 2 runs (97 to 104 atoms): 1,179 to 1,507 s each on 16 vCPUs (AMD EPYC).", "HSE06 levels in VASP, 4 runs (97 to 104 atoms): 203 to 1,556 s each on 16 vCPUs (AMD EPYC, Intel Xeon).", "r²SCAN optical spectrum in VASP, 4 runs (97 to 104 atoms): 655 to 1,051 s each on 16 vCPUs (AMD EPYC, Intel Xeon).", "r²SCAN+rVV10 elastic constants in VASP, with no result, 4 runs: 250 to 342 s each on 16 vCPUs (AMD EPYC, Intel Xeon).", "r²SCAN response to a field in VASP (97 atoms): 2,270 s on 16 vCPUs (AMD EPYC).", "r²SCAN+rVV10 force constants in VASP (97 atoms): 1,160 s on 16 vCPUs (Intel Xeon)."]}